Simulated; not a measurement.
{"formula": "ZnSe2O5", "space_group": "Pbcn", "property": "point defect", "of": {"defect": "O vacancy", "site": ["O", "8d", 0.1951, 0.2097, 0.1569]}, "method": {"name": "DD-RSH-CAM supercell at one k-point, with the atoms held where r²SCAN left them after a search in PBEsol, and corrected for its size", "program": "VASP 6.6.1, with our DFT code for the band gap and the permittivities, and pydefect 0.10.1 for the correction", "known_error": "Seven anion vacancies' levels were 0.2 eV from measured ones on average."}, "notes": ["The remaining notes are on the crystal's structure and ground state.", "The gap in r²SCAN is typically 20 to 30% too narrow, by our tests."], "caution": "Some of these results are doubtful; see the notes after them.", "values": {"host_band_gap_eV": 5.61, "stable_charges": [2, 1, 0], "further_charges_may_be_stable": true, "transition_levels": [{"charges": "+2/+1", "above_valence_band_eV": 2.22, "below_conduction_band_eV": 3.39}, {"charges": "+1/0", "above_valence_band_eV": 2.41, "below_conduction_band_eV": 3.2}]}, "structure": {"cell": {"a": 6.801, "b": 10.436, "c": 6.055}, "sites": [["Zn", "4c", 0, 0.0597, 0.25], ["Se", "8d", 0.1319, 0.3453, 0.0296], ["O", "4c", 0, 0.4309, 0.25], ["O", "8d", 0.1579, 0.0668, 0.5448], ["O", "8d", 0.1951, 0.2097, 0.1569]], "relaxed_in": "r²SCAN", "starting_structure": "a calculated one from the Materials Project"}, "ground_state": {"method": "r²SCAN", "program": "our DFT code", "energy_above_hull_meV_per_atom": 0, "magnetic_order": "none"}, "notes_on_the_results": {"notes": ["Charges from +2 to 0 were calculated, in a supercell of 128 atoms whose images lie 12.5 Å apart. There, at one mean-value k-point, away from Γ, VASP relaxed seven defect structures with PBEsol, and then, with r²SCAN, the best at each charge that the defect held. A relaxation stops, often at its first step in the second functional, once it is predicted to gain under 4 meV more in the first or 8 meV in the second, and that gain is counted. One that runs out of steps may have up to 50 meV left. The size correction (after Kumagai and Oba) uses a static permittivity of 9.5 to 15.0 by axis. Of three sites it is on the one that is lowest at a charge of +2, by 0.22 and 0.63 eV in PBEsol. Its other charges were started only there, and on another site its levels may differ.", "VASP then ran DD-RSH-CAM on three of the defect's structures and on the perfect cell, with the atoms held. Those are the states that were stable in r²SCAN or might become so, and the hybrid hasn't tested any other charge. The valence-band top is the perfect cell's highest level, moved by r²SCAN's step from its k-point to the true top, and the gap of 5.6 eV is DD-RSH-CAM's by our DFT code. DD-RSH-CAM's share of exact exchange falls from 100% at short range to 26% at long range, which is the inverse of the crystal's electronic permittivity, and is half way between at 0.4 Å.", "As the Fermi level rises through the gap, the defect's charge goes from +2 to +1, then 0. (+2/+1) lies 2.22 eV above the valence-band top and 3.39 eV below the conduction-band bottom. (+1/0) lies 2.41 eV above the valence-band top and 3.20 eV below the conduction-band bottom. No negative state was found to be stable in the gap.", "Counting from the valence-band top, the study from r²SCAN's energies, in HSE06's gap of 4.4 eV, has (+2/+1) at 1.43 eV; (+1/0) at 1.73 eV. That puts (+2/+1) 2.97 eV and (+1/0) 2.67 eV below HSE06's conduction-band bottom.", "At a charge of +2, its nearest Se (at first 1.67 Å away) moves about 0.6 Å outwards. At a charge of +1, with one unpaired electron and 85% of the atoms' spin on one Se and one O, its nearest Se (at first 1.67 Å away) moves about 0.05 Å outwards. At a charge of 0, its nearest Se (at first 1.67 Å away) moves about 0.1 Å inwards.", "At a charge of +2, DD-RSH-CAM leaves a force of 2.2 eV/Å, net of any in the perfect cell, on an atom, so that state might gain up to some tenths of an eV by relaxing.", "No run was made at a negative charge, since the search stops where PBEsol shows no level of the defect's own for more electrons, so such a state isn't ruled out.", "The charge +1 is stable by only 0.09 eV, which is within this method's error, so it may not be stable at all. In our tests on nine oxides of Zn, Cd or main-group metals, DD-RSH-CAM's gap was always wider than the measured one, by 0.7 eV on average. So this gap may be too wide, and levels may lie nearer one edge or both than is given."]}, "run_times": {"this_property": ["Our DFT code, r²SCAN DFPT permittivity and Born charges with their ground state (32 atoms, 24 k-points, further k-points of its own for the field's response): 30 s on 16 vCPUs (AMD EPYC).", "Our DFT code, RPA@r²SCAN dielectric matrix at one q-point with its ground state (32 atoms, 2 k-points, 1,793 empty bands, 150 eV screening cutoff): 82 s on 16 vCPUs (AMD EPYC).", "Our DFT code, DD-RSH-CAM single point (32 atoms, 18 k-points): 3.9 min on 16 vCPUs (AMD EPYC).", "Our DFT code, DD-RSH-CAM's screened stand-in single point with band energies (32 atoms, 18 k-points, bands at 1 k-point): 3.2 min on 16 vCPUs (AMD EPYC).", "Our DFT code, r²SCAN single point (32 atoms, 24 k-points): 18 s on 4 vCPUs (AMD EPYC).", "Our DFT code, HSE06 single point with band energies (32 atoms, 18 k-points, bands at 1 k-point): 2.3 min on 16 vCPUs (AMD EPYC).", "Our DFT code, r²SCAN single point with band energies (32 atoms, 75 k-points, bands at 4 k-points): 12 s on 16 vCPUs (AMD EPYC).", "Our DFT code, r²SCAN DFPT Γ-point phonons, permittivity and Born charges with their ground state (32 atoms, 24 k-points, further k-points of its own for the field's response): 1.7 min on 16 vCPUs (AMD EPYC).", "pydefect, finite-size charge corrections, 10 runs: 2 to 3 s each on 4 vCPUs, summing to 25 s.", "Its runs, timed or not, include those on the perfect crystal, and the semilocal search for the defect's structures."]}}